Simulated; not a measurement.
{"formula": "CeV2Al20", "space_group": "Fd-3m", "property": "optical response and colour of a metal", "method": {"name": "r²SCAN", "program": "dft", "known_error": "In our tests on 21 metals, its reflectance near 633 nm missed the measured one by 4 percentage points in the median, but by 19 to 28 in copper, TiN and AuAl₂, and in an earlier test by 38 in VN."}, "notes": ["The spectrum is that of independent particles, without local fields or spin–orbit coupling. The free electrons' damping isn't calculated, but taken as 0.1 eV. The transitions between bands are smeared by 0.1 eV, and their lifetimes, which would smooth peaks and dips, are left out.", "A reflectance is a flat surface's at normal incidence, and the colour is that of its mirror reflection in daylight. They and ε are means over polarisations. The film is free-standing and has that mean ε, and the sunlight is AM1.5G. The sphere is far smaller than the wavelength, and a value for a range is a mean over photon energy.", "Correlation, which makes the electrons of a narrow f band heavier, is left out, so the real plasma energies are probably lower. r²SCAN misplaces the f levels of Ce, so the transitions from or to them are unreliable.", "The lowest plasmon is taken as the first energy at which ε₁ rises through zero with an ε₂ under 2, or under 5 if that zero is sharp. The strongest peak of energy loss can lie far higher. Over 8 eV ε₁ often grazes zero, so the plasmon can be many eV wide, and another zero could have counted. Its energy hasn't been tested against measurement.", "The remaining notes are on the crystal's structure and ground state.", "r²SCAN leaves the 4f electron of trivalent Ce at the Fermi level, which can make an insulator a metal. A partly filled 4f shell has several states in r²SCAN, and a calculation can end in one that is up to 0.1 eV per atom above the lowest."], "structure": {"origin_choice": 2, "cell": {"a": 14.419}, "sites": [["Ce", "8a", 0.125, 0.125, 0.125], ["V", "16d", 0.5, 0.5, 0.5], ["Al", "16c", 0, 0, 0], ["Al", "48f", 0.4877, 0.125, 0.125], ["Al", "96g", 0.0589, 0.0589, 0.3255]], "relaxed_in": "r²SCAN", "starting_structure": "a measured one from the Crystallography Open Database"}, "values": {"unscreened_plasma_energy_of_free_electrons_eV": 2.75, "lowest_plasmon_eV": 16.26, "interband_onset_eV": null, "reflectance_percent": {"450 nm": 61, "550 nm": 61, "633 nm": 69, "650 nm": 70}, "permittivity_at_633_nm": {"ε1": -14, "ε2": 24}, "interband_ε2": {"0.5 eV": 139, "0.75 eV": 120, "1 eV": 85, "1.25 eV": 58, "1.5 eV": 44, "2 eV": 23, "3 eV": 19, "5 eV": 9.0}, "plasmonic_quality_−ε1/ε2_at_633_nm": 0.58, "colour_CIELAB": {"L*": 83, "a*": 3, "b*": 1, "C*": 3}, "sunlight_absorbed_by_an_opaque_piece_percent": 29, "daylight_through_a_10_nm_film_percent": 17, "absorption_of_a_small_sphere_in_water_um2_per_um3": {"400 to 700 nm": 12, "700 to 1350 nm": 2.5}, "mean_interband_ε2_from_800_to_2500_nm": 87}, "ground_state": {"method": "r²SCAN", "program": "dft", "energy_above_hull_meV_per_atom": 0, "magnetic_order": "none"}, "notes_on_the_results": {"notes": ["The mean ε₁ first rises through zero at 0.51 eV, but with an ε₂ of 143 that is too damped to count as a plasmon. The lowest zero that is sharp, or has little loss, is the plasmon at 16.26 eV.", "The mean ε₂ of the transitions between bands is already over 1 at 0.3 eV, the lowest energy that is looked at, so no onset is given. A clear window, in which it stays under 1 just above the plasmon, is looked for only where the plasmon lies under 5 eV.", "The absorption of a small sphere of it in water has no strong, clear peak between 0.5 and 5 eV, but rises to 38 μm² per μm³ by 5 eV. The sphere's plasmon needs ε₁ near −3.5 and a small ε₂."]}, "run_times": {"this_property": ["r²SCAN single point with independent-particle optics (46 atoms, 5×5×5 k-mesh, 266 empty bands): 21 min on 16 vCPUs (AMD EPYC)."]}}